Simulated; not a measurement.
{"formula": "NbPd6Au", "space_group": "P4/mmm", "property": "orbital make-up of the electronic states", "method": {"name": "r²SCAN, with Löwdin's projections of the states", "program": "our DFT code", "known_error": "In our tests on 61 crystals, our DFT code and VASP agreed within 0.05 eV on a centre and 1 point on a share nine times in ten, but another choice of orbitals often changes a share by 10 to 60% of itself, and typically moves a centre by 0.1 eV, or by 0.3 for an early metal's d and 0.7 for a metal's p."}, "notes": ["Our DFT code projects the states on free atoms' orbitals, made orthogonal by Löwdin's method, and our own script averages over energy, so counts and shares are approximate.", "A shell's centre is the mean energy of the middle 80% of its filled states, over all its element's atoms, and its marks are the means around their 10% and 90% points. Its count includes its share of the bonds, so a formally empty shell has one too.", "Energies are from the Fermi level, and states are counted down to −12 eV, or −17 for Nb 4d. A shell may have gaps between its marks, so its centre is a mean and needn't be a level. Weight in a distant band can pull a mark far out, and the centre too.", "Densities of states are of both spins, and are converged to about 5%, except beside narrow peaks and in dips. Those at the Fermi level are averaged over about 0.1 eV, so beside a steep edge they take in its tail.", "The rest of the states lies in shells that aren't named, such as most elements' outer s, or in no orbital, as between the atoms. Most metals' empty p shells aren't projected on, so their neighbours' counts and shares take in part of that weight.", "These states are calculated without spin–orbit coupling, which would split Au 5d."], "values": {"filled_shells": {"Nb 4d": {"electrons_per_atom": 3.9, "centre_eV": -3.25, "lower_mark_eV": -5.3, "upper_mark_eV": -0.8}, "Pd 4d": {"electrons_per_atom": 9.3, "centre_eV": -2.79, "lower_mark_eV": -5.0, "upper_mark_eV": -0.8}, "Au 5d": {"electrons_per_atom": 9.7, "centre_eV": -3.94, "lower_mark_eV": -5.3, "upper_mark_eV": -1.4}}, "states_at_the_fermi_level_per_eV_per_atom": 0.49, "mean_states_per_eV_per_atom_in_ranges_from_the_fermi_level": {"−1.5 to 0 eV": 1.28, "−0.3 to 0 eV": 0.83, "0 to 0.3 eV": 0.32, "0 to 1.5 eV": 0.52}, "shares_at_the_fermi_level_percent": {"Pd 4d": 63, "Nb 4d": 14, "Au 5d": 6, "the rest": 17}, "states_at_the_fermi_level_per_eV_per_atom_of_its_element": {"Nb 4d": 0.54, "Pd 4d": 0.41, "Au 5d": 0.24}}, "structure": {"cell": {"a": 3.944, "c": 7.938}, "sites": [["Nb", "1a", 0, 0, 0], ["Pd", "1c", 0.5, 0.5, 0], ["Pd", "1d", 0.5, 0.5, 0.5], ["Pd", "4i", 0, 0.5, 0.2391], ["Au", "1b", 0, 0, 0.5]], "relaxed_in": "r²SCAN", "starting_structure": "a calculated one from the Alexandria database"}, "ground_state": {"method": "r²SCAN", "program": "our DFT code", "energy_above_hull_meV_per_atom": 0, "magnetic_order": "none"}, "notes_on_the_results": {"notes": ["Within 1.5 eV of the Fermi level the density of states, per eV and atom and averaged over about 0.1 eV, is highest (1.90) at the lower end of that range. Within 1.5 eV of the Fermi level it is lowest (0.25) at +0.35 eV."]}, "run_times": {"this_property": ["Our DFT code, r²SCAN single point with density of states (8 atoms, 405 k-points, 2,601-point k-mesh for the density of states): 15 s on 16 vCPUs (AMD EPYC)."]}}